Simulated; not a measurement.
{"formula": "Sr2NiCuSn4", "space_group": "Amm2", "property": "relaxed structure and formation energy", "method": {"name": "r²SCAN", "program": "dft", "known_error": "On alloys and other crystals with few anions or none in our tests, it missed measured formation enthalpies by 0.05 eV per atom and volumes by 1.5% on average. Its competing phases and elements may have used any of our builds. Put on one zero, their energies agreed within 0.13 meV per atom in nine of ten, but about one magnetic run in fifty ended in another state."}, "notes": ["A learned potential took the relaxation's first steps, and DFT finished it. No distortion of lower symmetry was looked for, except any that an order of spins or orbitals brings, so the crystal may be unstable against one.", "The values with spin–orbit coupling rest on a further run, with no atom moved. All the others leave it out.", "The hull is built from a list of measured and predicted phases of these elements, in the same method. Most of those were relaxed by a learned potential and then loosely by DFT, which in a few left the potential's cell as it was.", "In our tests the cohesive energies of 22 transition metals missed by 0.4 eV per atom on average, and a compound carries its elements' errors in proportion.", "The states at the Fermi level are averaged over about 0.1 eV.", "A label such as Sr1 counts that element's sites, in the structure's order.", "Our list of phases has no other structure of this formula, so none was compared.", "r²SCAN puts grey tin, the reference for Sn, about 0.1 eV per atom too far below white tin, the metal (against the real difference in Mehl et al., arXiv:2010.07168). So a metal's formation energy can be about 0.1 eV too high for each Sn atom, as our fit to measured intermetallics also finds, with a wide scatter. That changes its energy above the hull only where elemental Sn is a competing phase."], "values": {"formation_energy_eV_per_atom": -0.493, "energy_above_hull_meV_per_atom": 0, "cohesive_energy_eV_per_atom": 3.64, "band_gap_eV": 0.0, "states_at_fermi_level_per_eV_per_atom": 0.39, "unenhanced_sommerfeld_coefficient_mJ_per_K2_per_mol_of_atoms": 0.91, "density_g_per_cm3": 6.45, "volume_Å3_per_atom": 24.87, "magnetic_order": "none", "formation_energy_with_spin_orbit_eV_per_atom": -0.494, "band_gap_with_spin_orbit_eV": 0.0, "states_at_fermi_level_with_spin_orbit_per_eV_per_atom": 0.39, "dimensions_of_bonding": 3, "is_polar": true, "nearest_neighbours_Å": {"Ni–Sn": 2.53, "Cu–Sn": 2.56, "Sr–Sn": 3.43, "Sr–Cu": 3.46}, "neighbours": {"Sr1": "4 Cu at 3.46 Å and 10 Sn at 3.49 to 3.81 Å", "Sr2": "10 Sn at 3.43 to 3.67 Å and 4 Ni at 3.52 Å", "Ni": "5 Sn (1 at 2.53, 2 at 2.59 and 2 at 2.64 Å) and 4 Sr at 3.52 Å", "Cu": "5 Sn (1 at 2.56, 2 at 2.69 and 2 at 2.73 Å) and 4 Sr at 3.46 Å", "Sn1 and Sn4": "2 Ni at 2.59 to 2.64 Å, 2 Cu at 2.69 to 2.73 Å, 4 Sn at 3.23 Å and 4 Sr at 3.50 to 3.54 Å [distorted cuboctahedron]", "Sn2": "1 Ni at 2.53 Å, 2 Sn at 2.84 Å and 6 Sr (4 at 3.43 and 2 at 3.81 Å)", "Sn3": "1 Cu at 2.56 Å, 2 Sn at 2.84 Å and 6 Sr (4 at 3.49 and 2 at 3.67 Å)"}, "lowest_mixture_of_other_formulas": [{"formula": "SrCuSn2", "space_group": "Cmcm", "share_of_atoms": 0.5, "formation_energy_eV_per_atom": -0.466, "structure_is_from": "the Materials Project"}, {"formula": "SrNiSn2", "space_group": "Cmcm", "share_of_atoms": 0.5, "formation_energy_eV_per_atom": -0.519, "structure_is_from": "the Materials Project"}], "energy_above_that_mixture_meV_per_atom": -1}, "structure": {"cell": {"a": 4.527, "b": 4.613, "c": 19.057}, "sites": [["Sr", "2a", 0, 0, 0], ["Sr", "2b", 0.5, 0, 0.2188], ["Ni", "2a", 0, 0, 0.7918], ["Cu", "2b", 0.5, 0, 0.4347], ["Sn", "2a", 0, 0, 0.3588], ["Sn", "2a", 0, 0, 0.6591], ["Sn", "2b", 0.5, 0, 0.5691], ["Sn", "2b", 0.5, 0, 0.8579]], "relaxed_in": "r²SCAN", "before_relaxation": {"source": "a calculated one from the Open Quantum Materials Database", "space_group": "Amm2", "cell": {"a": 4.563, "b": 4.612, "c": 19.217}, "sites": [["Sr", "2a", 0, 0, 0], ["Sr", "2b", 0.5, 0, 0.2196], ["Ni", "2a", 0, 0, 0.7911], ["Cu", "2b", 0.5, 0, 0.4355], ["Sn", "2a", 0, 0, 0.3587], ["Sn", "2a", 0, 0, 0.6595], ["Sn", "2b", 0.5, 0, 0.5695], ["Sn", "2b", 0.5, 0, 0.8575]]}}, "notes_on_the_results": {"notes": ["The formation energy is relative to fcc Sr (ferromagnetic in r²SCAN, unlike the real metal; the moments lower that metal by about 8 meV per Sr atom), ferromagnetic fcc Ni, fcc Cu and grey Sn.", "The relaxed crystal is itself among the listed phases, one from OQMD.", "No lower state came from starting with parallel or opposed spins."]}, "run_times": {"relaxation_and_ground_state": ["The learned potential PET-OMat, first guess at the structure, which DFT may not use (8 atoms): 9 s on 4 vCPUs (AMD EPYC).", "r²SCAN single point, 7 runs (8 atoms): from 13 s (160 k-points, light settings) to 34 s (448 k-points) on 4 vCPUs (AMD EPYC), summing to 2.4 min.", "r²SCAN single point, 4 runs (16 atoms, spin-polarised, light settings): from 20 s (80 k-points) to 24 s (98 k-points) on 16 vCPUs (AMD EPYC), summing to 86 s.", "r²SCAN relaxation, 2 runs (8 atoms): 17 s (196 k-points, 6 steps) and 23 s (448 k-points, 5 steps) on 16 vCPUs (AMD EPYC).", "r²SCAN single point with band energies (8 atoms, 280 k-points, bands at 194 k-points): 22 s on 16 vCPUs (AMD EPYC).", "r²SCAN single point with density of states (8 atoms, 100 k-points, 800-point k-mesh for the density of states): 37 s on 4 vCPUs (AMD EPYC).", "r²SCAN+SOC single point with density of states (8 atoms, 100 k-points, 800-point k-mesh for the density of states): 38 s on 16 vCPUs (AMD EPYC).", "Together these used 62 vCPU-minutes."]}}